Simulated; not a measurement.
{"formula": "ScZrCo2Al", "space_group": "Imm2", "property": "surface energy and work function", "of": {"face": "(1 0 1)", "terminations": ["half a plane of Al, with Zr at 0.76 Å beneath it as cut", "half a plane of Al, with Sc at 0.75 Å beneath it as cut"]}, "method": {"name": "r²SCAN on a slab", "program": "dft", "known_error": "In our r²SCAN tests on four faces of Fe and Ni, work functions were 0.25 to 1.0 eV too low, and Fe's mean surface energy matched measurement; other magnets' are untested."}, "notes": ["The slab was started in the crystal's magnetic order, and no other was tried at the face.", "The surface stress is rough: in our test on one face of a metal, it went from 0.8 to 1.9 N/m with the mesh and the thickness.", "The moments are sizes, for each element's outermost atoms, however deep those lie. Each is within a sphere whose radius is about 0.4 of its atom's shortest bond, so a change in that bond at the face changes the value by that alone.", "The cut leaves half of one plane on each side, and a face that ends in a whole plane can have very different values.", "The slab's two sides differ, so its energy and stress are their means, and any pair of numbers is in the order of the terminations.", "The slab is bare and stoichiometric. A learned potential (PET-OMat) chose its cut and starting positions, from which r²SCAN relaxed it, with its middle held. A reconstruction may have been missed, and no other thickness was tried.", "The remaining notes are on the crystal's structure and ground state.", "r²SCAN puts the magnetic metals Cr, Fe and Co too low in energy beside many of their compounds, so one that has been made can seem unstable, most of all where that element is among its competing phases.", "r²SCAN can give a metal moments that are too large, or that the real one lacks, and can choose the wrong order."], "caution": "The crystal's structure or ground state is in some doubt; see the notes after the results.", "values": {"mean_surface_energy_J_per_m2": 2.07, "work_function_eV": [3.64, 3.49], "mean_tensile_surface_stress_averaged_over_directions_N_per_m": 2.0, "outer_atoms_move_out_from_slab_middle_A": [{"Al": -0.18}, {"Al": -0.19}], "moment_within_spheres_of_topmost_atoms_μB": [{"Co": 0.79}, {"Co": {"least": 0.59, "greatest": 0.98}}], "their_moment_within_spheres_in_the_crystal_μB": [{"Co": 0.8}, {"Co": 0.8}]}, "structure": {"cell": {"a": 4.129, "b": 5.146, "c": 7.513}, "sites": [["Sc", "2a", 0, 0, 0], ["Zr", "2a", 0, 0, 0.4185], ["Co", "4d", 0, 0.2831, 0.7079], ["Al", "2b", 0, 0.5, 0.2075]], "relaxed_in": "r²SCAN", "starting_structure": "a calculated one from the Open Quantum Materials Database", "slab": {"atoms": 30, "thickness_A": 10.9, "surface_cell": {"a": 5.0, "b": 8.83, "gamma": 88.1}}}, "ground_state": {"method": "r²SCAN", "program": "dft", "energy_above_hull_meV_per_atom": 70, "magnetic_order": "antiferromagnetic", "kind_of_order_is_decided_in_this_method": false}, "notes_on_the_results": {"notes": ["The cut breaks 13.6 Sc–Zr (3.14 to 3.36 Å), 9.1 Co–Al (2.53 Å), 9.1 Sc–Al (3.01 Å), 9.1 Sc–Co (2.82 Å), 9.1 Zr–Al (3.00 to 3.02 Å) and 9.1 Zr–Co (2.83 Å) bonds per nm², for the two new faces together.", "Another cut of this face gives 2.06 J/m², as the mean of its two sides.", "The remaining notes are on the crystal's structure and ground state.", "The magnetic order is undecided, since the lowest states are too close to rank with confidence."]}, "run_times": {"this_property": ["The learned potential PET-OMat, first guess at the structure, which DFT may not use (10 atoms): 12 s on 4 vCPUs (AMD EPYC).", "The learned potential PET-OMat, screening and relaxations of candidate slabs, 3 runs (at most 96 atoms): from 37 s (1 face) to 2.9 min (12 faces) on 16 vCPUs, summing to 4.8 min.", "r²SCAN relaxation in a fixed cell, 5 runs (spin-polarised, cell with vacuum): from 93 s (30 atoms, 40 k-points, 5 steps) to 6.2 min (30 atoms, 36 k-points, 7 steps) on 16 vCPUs, summing to 16 min.", "r²SCAN single point, 8 runs (spin-polarised): from 70 s (30 atoms, 84 k-points, cell with vacuum) to 7.3 min (30 atoms, 77 k-points, cell with vacuum) on 16 vCPUs, summing to 30 min.", "Together these used 14 vCPU-hours.", "These runs were for 5 cuts of its faces together."]}}